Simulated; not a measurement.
{"formula": "FePt2Cu2", "space_group": "C2/m", "property": "Bader charges", "method": {"name": "r²SCAN, with Bader's analysis of the density", "program": "our DFT code", "known_error": "In our tests on over 100 crystals, our DFT code's and VASP's mean charges of an element differed by 0.01 e in the median, and by about 0.3 e at most, in perchlorates, where our DFT code's match a calculation with all the electrons."}, "notes": ["A Bader charge is not an oxidation state: in a salt it's usually smaller, and in an alloy it also counts how the atoms share the space.", "Our own script averages the atoms' charges, and gives any maximum of the density on a bond between two like atoms of a non-metal or metalloid to those atoms.", "Electrons between the atoms, as in an electride, count as an atom's unless the density has a maximum there.", "The values leave out spin–orbit coupling.", "The remaining notes are on the crystal's structure and ground state.", "r²SCAN puts the magnetic metals Cr, Fe and Co too low in energy beside many of their compounds, so one that has been made can seem unstable, most of all where that element is among its competing phases.", "r²SCAN can give a metal moments that are too large, or that the real one lacks, and can choose the wrong order."], "values": {"mean_charges_e": {"Fe": 0.85, "Pt": -0.64, "Cu": 0.22}, "mean_basin_volumes_Å3": {"Fe": 10.0, "Pt": 17.5, "Cu": 10.8}}, "structure": {"cell": {"a": 8.207, "b": 3.799, "c": 5.77, "beta": 132.18}, "sites": [["Fe", "2a", 0, 0, 0], ["Pt", "4i", 0.407, 0, 0.197], ["Cu", "4i", 0.1942, 0, 0.589]], "relaxed_in": "r²SCAN", "starting_structure": "a calculated one from the Alexandria database"}, "ground_state": {"method": "r²SCAN", "program": "our DFT code", "energy_above_hull_meV_per_atom": 70, "magnetic_order": "ferromagnetic"}, "run_times": {"this_property": ["Our DFT code, r²SCAN single point with Bader charges (5 atoms, 1,296 k-points, spin-polarised): 36 s on 16 vCPUs (Intel Xeon)."]}}